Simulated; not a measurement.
{"formula": "RhGeS3", "space_group": "C2/m", "property": "band gap", "method": {"name": "HSE06, without phonons or spin–orbit coupling, but for the values that name the coupling", "program": "dft", "known_error": "In our tests on 13 compounds of Ru, Rh or Os without moments, to which it gave under 2.3 eV, HSE06's gap was always wider than the measured one, by 0.35 eV on average."}, "notes": ["Coordinates of k are in the reciprocal axes of the conventional cell."], "values": {"band_gap_eV": 1.13, "gap_type": "indirect", "valence_top_at": "zone-boundary point k = (0, 0, 0.5)", "conduction_bottom_at": "Γ", "least_direct_gap_eV": 1.25, "least_direct_gap_at": "zone-boundary point k = (0, 0, 0.5)", "band_gap_with_spin_orbit_eV": 1.14}, "structure": {"cell": {"a": 11.895, "b": 3.491, "c": 9.657, "beta": 92.79}, "sites": [["Rh", "4i", 0.1132, 0, 0.4483], ["Ge", "4i", 0.4101, 0, 0.2085], ["S", "4i", 0.1407, 0, 0.9246], ["S", "4i", 0.3221, 0, 0.408], ["S", "4i", 0.4121, 0, 0.7151]], "relaxed_in": "r²SCAN+rVV10", "starting_structure": "a calculated one from the Alexandria database"}, "ground_state": {"method": "r²SCAN+rVV10", "program": "dft", "energy_above_hull_meV_per_atom": 100, "band_gap_eV": 0.44, "magnetic_order": "none"}, "notes_on_the_results": {"notes": ["The gap with spin–orbit coupling is HSE06's, plus the 0.01 eV that the coupling adds to the gap in r²SCAN on this structure."]}, "run_times": {"this_property": ["HSE06 single point with band energies (10 atoms, 96 k-points, bands at 4 k-points): 21 s on 16 vCPUs (AMD EPYC).", "r²SCAN single point, 2 runs (10 atoms): 6 s (60 k-points) and 17 s (192 k-points) on 4 vCPUs (Intel Xeon).", "r²SCAN single point with band energies (10 atoms, 108 k-points, bands at 194 k-points): 11 s on 16 vCPUs (AMD EPYC).", "r²SCAN single point with band energies (10 atoms, 108 k-points, bands at 10 k-points): 8 s on 4 vCPUs (Intel Xeon).", "r²SCAN+SOC single point with band energies (10 atoms, 80 k-points, with a search for the band edges over many further k-points): 10 s on 16 vCPUs (AMD EPYC).", "Together these used 13 vCPU-minutes.", "Of these, the runs added for a study of the band edges with spin–orbit coupling (methods run: r²SCAN, r²SCAN+SOC) used 7.7 vCPU-minutes.", "A calculation may also rest on runs that weren't added for it."]}}